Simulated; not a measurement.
{"film": "amorphous In–Ga–Zn oxide (In:Ga:Zn = 4:2:3)", "defect": "one added H", "method": "Plane-wave PAW DFT in VASP 6.6.1, with the potentials In_d, Ga_d_GW, Zn, O and H, at 450 eV, in a periodic amorphous cell of about 72 metal atoms, made self-consistent at the one k-point (¼, ¼, ¼). Each run begins with a rough one in PBEsol, which in a charged cell gives a BRMIX warning, as it starts from neutral atoms. Every run is a single point at a structure that r²SCAN relaxed in our DFT code, in a cell that a learned potential had quenched. A defect's structure is a minimum from a search about one site. It needn't be the lowest there, nor its charge the stable one. The cell has one defect for about 100 O, and a uniform background cancels any charge. Its O are matched to the perfect film's by the least movement, which also names any vacant site, and a distance from the defect is from the nearest of that site and its H. r²SCAN and LAK are meta-GGAs, and HSE06 is a screened hybrid. A shift is a core electron's binding energy, as XPS sees it, less its element's mean in the perfect cell. An initial-state shift has no hole, and is that of the depth of r²SCAN's 1s level, for the metals too. A shift with the hole comes from the cost in total energy of taking an electron from one atom's O 1s, In 3d, Ga 2p or Zn 2p shell and out of the cell, while the valence electrons relax, without spin, and the atoms and the other core electrons are held. That cost less the 1s level's depth is set against its mean over eight O, or two atoms of that metal, drawn at random from the perfect cell, and the difference is added to the initial-state shift. A defect's cell is aligned with the perfect one on the levels of the half of the atoms that lie furthest from the defect. The atoms described are any hydroxyl's O, the nearest metal to any H on metal and, where electrons are trapped, the nearby metal or pair of metals whose spheres gain most s electrons in r²SCAN. Beside an H, those must also match the metals that hold the electrons in our DFT code. If that leaves no O or no metal, the most changed one is added, which is that within 4 Å whose 1s level the defect moves most, up or down. In, Ga and Zn count as bonded to O within 2.65, 2.35 and 2.5 Å, and to H within 2.45, 2.2 and 2.25, and H to O within 1.3.", "film's_making": "The film is modelled by 6 cubic, periodic and stoichiometric cells of 168 atoms, with no surface and no hydrogen of their own. A learned potential cooled each from a melt, at 10 K/ps from 1,900 to 700 K, at no pressure. 2 more of this film's cells were dropped for beginning to crystallise. r²SCAN relaxed the cells to zero pressure, though a cube keeps a shear stress of about 1 GPa, and aged them: it put a vacancy (neutral, and +2) or a proton at each O, or a hydride beside each metal atom, relaxed, undid that and relaxed again, and kept any form that was over 0.04 eV lower with no O–O or metal–metal bond. A wider search can still find lower ones. A sputtered or ALD film isn't made so, and its structure may differ.", "known_errors": "An initial-state shift can have the wrong sign beside a defect: in our first 450 or so defects, r²SCAN's hole added 0.4 to 1.0 eV at a hydroxyl, and took 0.3 to 1.0 eV from a metal with trapped electrons, 0.2 ± 0.1 from a hydride's metal and 0.1 ± 0.2 from an O beside a vacancy. Beside a charged defect that was alone, with no free carriers, the shifts would be roughly 0.2 eV higher for each positive charge and lower for each negative one, which can be 100% of them, and that isn't added. The few drawn atoms leave the zero of the shifts with a hole unsure by about 0.04 eV, or 8% of a shift of 0.5 eV. In five defects' cells, a cutoff of 600 eV or four k-points moved r²SCAN's shifts by at most 0.01 eV, or 2% of their mean size. Between gases, such shifts were within about 5% of those of PySCF with all electrons, though each metal had only two or three gases. No larger cell was tried, and no second code has repeated a film.", "lab_check": "Against hydroxyls' measured O 1s shifts in eight crystalline hydroxides and oxyhydroxides, r²SCAN's were 14% (0.16 eV) off on average, mostly too small, which passes our bar of 25%. LAK's and HSE06's were 12% off. In amorphous InGaZnO₄, ZnGa₂O₄ and ZnAl₂O₄, seven separations of O 1s from a metal's line, less the same in that metal's own oxide, were 92% (0.23 eV) off in r²SCAN, which misses that bar, though the sources themselves scatter by 0.1 to 0.3 eV. The shifts of metal–metal bonds in GaSe and InSe had the right sign and were 33% too small, but are too few for a test. No shift at a vacancy or a hydride was checked.", "series": "XPS shifts: added H atoms in amorphous In–Ga–Zn oxide (In:Ga:Zn = 4:2:3)", "cell": {"name": "cell 2, site 78", "atoms_with_no_defect": "In32 Ga16 Zn24 O96", "side_Å": 12.93, "film's_density_g/cm³": 6.04}, "charge": "+1", "hydrogen_is": "a hydroxyl", "atoms_within_4_Å_of_the_defect_or_described_below,_by_their_numbers_in_this_cell,_xyz_in_Å": "H 168: 0.00 0.00 0.00; O 100: -0.76 0.57 0.39; O 144: 0.93 -1.16 -0.28; Zn 54: 0.75 -1.12 1.77; Zn 58: -0.06 1.96 1.65; In 4: -1.69 1.43 -1.33; In 11: -0.13 -1.71 -2.09; In 28: -2.49 -0.70 0.94; O 146: -0.41 0.30 -2.71; O 78: -1.97 -1.87 -0.82; O 157: 0.31 2.48 -1.47; O 92: -0.96 -2.10 1.89; O 120: 0.72 0.56 2.86; In 1: 2.84 -1.16 -1.10; O 80: 1.71 2.74 1.34; O 75: -3.38 1.06 0.04; In 8: 2.31 2.66 -0.73; O 96: 3.37 0.86 -0.98; In 20: -1.08 -3.47 0.31; O 161: 2.29 -2.20 2.03; O 163: 1.94 -1.51 -2.98; O 123: -1.62 2.92 2.13; Zn 61: 2.47 1.55 2.72", "atoms": [{"line": "O 1s of atom 100", "is": "a hydroxyl's O", "neighbours_(and_how_many_O_each_metal_has)": "Zn at 2.00 Å (4 O), In at 2.13 Å (6 O), In at 2.22 Å (6 O); H at 1.026 Å", "from_the_defect_Å": 1.03, "in_the_perfect_film": "Zn at 1.94 Å (4 O), In at 2.09 Å (6 O), In at 2.15 Å (6 O), Zn at 2.17 Å (5 O)", "moved_from_there_Å": 0.14, "initial-state_shift_in_r²SCAN_eV": 0.77, "of_which_the_change_from_the_perfect_film_eV": 1.23, "shift_with_the_hole_eV": {"r²SCAN": 1.29, "LAK": 1.38, "HSE06": 1.31}}, {"line": "Zn 2p of atom 54", "is": "the most changed metal within 4 Å", "neighbours": "O at 1.90, 1.97, 2.00 and 2.06 Å; nearest metal Zn at 3.18 Å", "from_the_defect_Å": 2.22, "in_the_perfect_film": "O at 1.99, 2.01, 2.05, 2.05 and 2.17 Å; nearest metal Zn at 2.91 Å", "moved_from_there_Å": 0.38, "initial-state_shift_in_r²SCAN_eV": -0.02, "of_which_the_change_from_the_perfect_film_eV": 0.4, "shift_with_the_hole_eV": {"r²SCAN": 0.03, "LAK": 0.01, "HSE06": 0.04}}], "other_atoms_within_4_Å": {"columns": "the atom (and its neighbours), its distance from the defect in Å, its initial-state shift in r²SCAN, and the change in that from the perfect film, in eV", "rows": ["O 144 (In2Zn, was In3Zn) 1.51 -0.12 0.15", "Zn 58 (4 O) 2.56 0.08 0.34", "In 4 (6 O) 2.58 0.03 0.10", "In 11 (6 O) 2.70 0.10 0.04", "In 28 (6 O) 2.75 0.08 0.32", "O 146 (In2GaZn) 2.76 -0.32 -0.05", "O 78 (In4) 2.84 0.35 0.21", "O 157 (In2Ga2) 2.90 -0.11 -0.02", "O 92 (In2Zn2) 2.98 0.35 0.40", "O 120 (InZn3) 3.00 0.24 0.31", "In 1 (5 O) 3.25 0.44 -0.20", "O 80 (In2Zn2) 3.50 0.23 0.07", "O 75 (In3Zn) 3.54 0.36 0.21", "In 8 (5 O) 3.60 -0.04 -0.13", "O 96 (In2Ga) 3.62 -0.05 -0.27", "In 20 (5 O, was 6 O) 3.65 0.38 0.15", "O 161 (GaZn2) 3.77 -0.05 0.16", "O 163 (In2GaZn) 3.86 0.31 0.01", "O 123 (Zn4) 3.96 0.28 0.12", "Zn 61 (4 O) 3.99 -0.10 0.09"]}, "initial-state_shifts_in_r²SCAN_of_the_cell's_95_O_other_than_a_hydroxyl's": {"mean_change_from_the_perfect_film_of_the_12_within_4_Å_eV": 0.11, "greatest_eV": {"here": 0.92, "at_the_same_sites_in_the_perfect_film": 0.84}, "number_over_+0.8_eV": {"here": 2, "at_the_same_sites_in_the_perfect_film": 1}}, "rough_addition_to_the_shifts_beside_the_defect_if_it_were_alone,_with_no_background_or_free_carriers,_as_a_point_charge_in_the_film's_calculated_static_permittivity_eV": 0.2, "mean_seconds_for_one_hole_on_16_vCPUs,_with_the_last_two_starting_from_r²SCAN's_orbitals": {"the start in PBEsol": 360, "r²SCAN": 488, "LAK": 632, "HSE06": 2798}, "run_times": ["r²SCAN ground state, with core levels and field gradients, in VASP, 2 runs (168 to 169 atoms): 508 to 525 s each on 16 vCPUs (Intel Xeon).", "single points with a core hole in r²SCAN, then LAK, then HSE06, in VASP, 2 runs (169 atoms): 4,074 to 4,486 s each on 16 vCPUs (Intel Xeon).", "LAK ground state, with core levels and field gradients, in VASP (169 atoms): 597 s on 16 vCPUs (Intel Xeon).", "HSE06 ground state, with core levels and field gradients, in VASP (169 atoms): 3,661 s on 16 vCPUs (AMD EPYC)."]}